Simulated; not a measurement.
{"series": "Core levels after adsorption of NH3 on metals with adsorbed O", "what_changes": "the metal, with its usual cover of O", "about": "These values are gathered from the members' own records, and the series may have further members that aren't given here. A pair of members is compared in the methods that have both. The methods disagree on it if two put it in opposite orders, each by more than any stated margin, and it's otherwise too close to tell if one is within that margin. Signs are counted likewise. A percentage is null where the mean size is within the margin. Agreement between methods doesn't show that they're right.", "quantities": [{"quantity": "N 1s binding energy from the Fermi level, in eV", "methods_and_checks": ["Plane-wave PAW DFT in VASP 6.6.1, as the difference of total energies with and without a core hole, corrected on a surface for the hole's periodic images. Each functional takes the same structure, which r²SCAN+rVV10 in our DFT code relaxed, mostly from a learned potential's proposal. Each element's binding energies are tied to one measured line, so the functionals' agreement on their size shows little, and it's their changes between members that test them. The runs have a frozen core, and on our test molecules r²SCAN's 2p shifts of Al, Si, P and S were on average 6 to 7% larger than all-electron PySCF's, by up to 0.6 eV, and some metals' were off by as large a share or more. A small shift whose initial- and final-state parts nearly cancel can be off by a larger one. A member with unlike atoms of an element gives the sort that its note names. Unless the quantity names an element, that atom can be of another element from one member to the next, as the one that binds comes first. Outside metals each face has its own zero, its vacuum level, so a change of binding energy between faces includes that of their potentials, and spectra wouldn't show it as it stands. Members can differ in their site and coverage, and their own records have the known errors."], "members": [{"member": "Mo(110), with half a layer of O in threefold hollows (2×1)", "note": "1s of N in NH3, bonded to 3 H, and to Mo of the surface", "r²SCAN": 400.3, "RPBE": 400.29, "PBEsol": 400.22}, {"member": "Ru(0001), with a quarter layer of O in hcp hollows (2×2)", "note": "1s of N in NH3, bonded to 3 H, and to Ru of the surface", "r²SCAN": 400.11, "RPBE": 400.13, "PBEsol": 400.06}, {"member": "Ir(111), with a quarter layer of O in fcc hollows (2×2)", "note": "1s of N in NH3, bonded to 3 H, and to Ir of the surface", "r²SCAN": 400.2, "RPBE": 400.26, "PBEsol": 400.19}], "agreement": {"margin": 0.1, "all methods": {"on_each_member's_sign": {"agree": 3, "disagree": 0}, "on_each_pair's_order": {"agree": 1, "disagree": 0, "too_close_to_tell": 2}}, "RPBE against r²SCAN": {"on_each_member's_sign": {"agree": 3, "disagree": 0}, "on_each_pair's_order": {"agree": 1, "disagree": 0, "too_close_to_tell": 2}, "mean_difference": 0.0233, "mean_absolute_difference_as_percent_of_the_mean_size": 0.0, "mean_absolute_difference_in_changes_between_members_as_percent_of_their_mean_size": 36.8}, "PBEsol against r²SCAN": {"on_each_member's_sign": {"agree": 3, "disagree": 0}, "on_each_pair's_order": {"agree": 1, "disagree": 0, "too_close_to_tell": 2}, "mean_difference": -0.0467, "mean_absolute_difference_as_percent_of_the_mean_size": 0.0, "mean_absolute_difference_in_changes_between_members_as_percent_of_their_mean_size": 36.8}}}, {"quantity": "shift from free NH3's N bonded to 3 H, in eV", "methods_and_checks": ["Plane-wave PAW DFT in VASP 6.6.1, as the difference of total energies with and without a core hole, corrected on a surface for the hole's periodic images. Each functional takes the same structure, which r²SCAN+rVV10 in our DFT code relaxed, mostly from a learned potential's proposal. Each element's binding energies are tied to one measured line, so the functionals' agreement on their size shows little, and it's their changes between members that test them. The runs have a frozen core, and on our test molecules r²SCAN's 2p shifts of Al, Si, P and S were on average 6 to 7% larger than all-electron PySCF's, by up to 0.6 eV, and some metals' were off by as large a share or more. A small shift whose initial- and final-state parts nearly cancel can be off by a larger one. A member with unlike atoms of an element gives the sort that its note names. Unless the quantity names an element, that atom can be of another element from one member to the next, as the one that binds comes first. Outside metals each face has its own zero, its vacuum level, so a change of binding energy between faces includes that of their potentials, and spectra wouldn't show it as it stands. Members can differ in their site and coverage, and their own records have the known errors."], "members": [{"member": "Mo(110), with half a layer of O in threefold hollows (2×1)", "note": "1s of N in NH3, bonded to 3 H, and to Mo of the surface; counted from free NH3's N bonded to 3 H", "r²SCAN": -0.13, "RPBE": -0.33, "PBEsol": -0.15}, {"member": "Ru(0001), with a quarter layer of O in hcp hollows (2×2)", "note": "1s of N in NH3, bonded to 3 H, and to Ru of the surface; counted from free NH3's N bonded to 3 H", "r²SCAN": -0.2, "RPBE": -0.37, "PBEsol": -0.16}, {"member": "Ir(111), with a quarter layer of O in fcc hollows (2×2)", "note": "1s of N in NH3, bonded to 3 H, and to Ir of the surface; counted from free NH3's N bonded to 3 H", "r²SCAN": 0.39, "RPBE": 0.21, "PBEsol": 0.4}], "agreement": {"margin": 0.1, "all methods": {"on_each_member's_sign": {"agree": 3, "disagree": 0}, "on_each_pair's_order": {"agree": 2, "disagree": 0, "too_close_to_tell": 1}}, "RPBE against r²SCAN": {"on_each_member's_sign": {"agree": 3, "disagree": 0}, "on_each_pair's_order": {"agree": 2, "disagree": 0, "too_close_to_tell": 1}, "mean_difference": -0.183, "mean_absolute_difference_as_percent_of_the_mean_size": 76.4, "mean_absolute_difference_in_changes_between_members_as_percent_of_their_mean_size": 5.1}, "PBEsol against r²SCAN": {"on_each_member's_sign": {"agree": 3, "disagree": 0}, "on_each_pair's_order": {"agree": 2, "disagree": 0, "too_close_to_tell": 1}, "mean_difference": 0.01, "mean_absolute_difference_as_percent_of_the_mean_size": 9.7, "mean_absolute_difference_in_changes_between_members_as_percent_of_their_mean_size": 10.2}}}, {"quantity": "shift from the substrate's own line, of a surface atom that the species has changed, in eV", "methods_and_checks": ["Plane-wave PAW DFT in VASP 6.6.1, as the difference of total energies with and without a core hole, corrected on a surface for the hole's periodic images. Each functional takes the same structure, which r²SCAN+rVV10 in our DFT code relaxed, mostly from a learned potential's proposal. Each element's binding energies are tied to one measured line, so the functionals' agreement on their size shows little, and it's their changes between members that test them. The runs have a frozen core, and on our test molecules r²SCAN's 2p shifts of Al, Si, P and S were on average 6 to 7% larger than all-electron PySCF's, by up to 0.6 eV, and some metals' were off by as large a share or more. A small shift whose initial- and final-state parts nearly cancel can be off by a larger one. A member with unlike atoms of an element gives the sort that its note names. Unless the quantity names an element, that atom can be of another element from one member to the next, as the one that binds comes first. Outside metals each face has its own zero, its vacuum level, so a change of binding energy between faces includes that of their potentials, and spectra wouldn't show it as it stands. Members can differ in their site and coverage, and their own records have the known errors."], "members": [{"member": "Mo(110), with half a layer of O in threefold hollows (2×1)", "note": "3d5/2 of surface Mo bonded to O and 10 Mo, and to N of the species", "r²SCAN": 0.24, "RPBE": 0.18, "PBEsol": 0.19}, {"member": "Ru(0001), with a quarter layer of O in hcp hollows (2×2)", "note": "3d5/2 of surface Ru bonded to 9 Ru, and to N of the species", "r²SCAN": -0.27, "RPBE": -0.25, "PBEsol": -0.22}, {"member": "Ir(111), with a quarter layer of O in fcc hollows (2×2)", "note": "4f7/2 of surface Ir bonded to 9 Ir, and to N of the species", "r²SCAN": -0.24, "RPBE": -0.24, "PBEsol": -0.23}], "agreement": {"margin": 0.1, "all methods": {"on_each_member's_sign": {"agree": 3, "disagree": 0}, "on_each_pair's_order": {"agree": 2, "disagree": 0, "too_close_to_tell": 1}}, "RPBE against r²SCAN": {"on_each_member's_sign": {"agree": 3, "disagree": 0}, "on_each_pair's_order": {"agree": 2, "disagree": 0, "too_close_to_tell": 1}, "mean_difference": -0.0133, "mean_absolute_difference_as_percent_of_the_mean_size": 10.7, "mean_absolute_difference_in_changes_between_members_as_percent_of_their_mean_size": 15.7}, "PBEsol against r²SCAN": {"on_each_member's_sign": {"agree": 3, "disagree": 0}, "on_each_pair's_order": {"agree": 2, "disagree": 0, "too_close_to_tell": 1}, "mean_difference": 0.00333, "mean_absolute_difference_as_percent_of_the_mean_size": 14.7, "mean_absolute_difference_in_changes_between_members_as_percent_of_their_mean_size": 19.6}}}]}